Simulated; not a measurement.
{"formula": "Mg4NiBi", "space_group": "Immm", "property": "relaxed structure and formation energy", "method": {"name": "r²SCAN", "program": "our DFT code", "known_error": "On alloys and other crystals with few anions or none in our tests, it missed measured formation enthalpies by 0.05 eV per atom and volumes by 1.5% on average. Its competing phases and elements may have used any of our builds. Put on one zero, their energies agreed within 0.13 meV per atom in nine of ten, but about one magnetic run in fifty ended in another state."}, "notes": ["A learned potential took the relaxation's first steps, and DFT finished it. No distortion of lower symmetry was looked for, except any that an order of spins or orbitals brings, so the crystal may be unstable against one.", "The values with spin–orbit coupling rest on a further run, with no atom moved. All the others leave it out. In our tests on six compounds, our DFT code and VASP differed by 0.01 eV per atom on average in the coupling's effect on the formation energy.", "The hull is built from a list of measured and predicted phases of these elements, in the same method. Most of those were relaxed by a learned potential and then loosely by DFT, which in a few left the potential's cell as it was.", "In our tests the cohesive energies of 22 transition metals missed by 0.4 eV per atom on average, and a compound carries its elements' errors in proportion.", "Without spin–orbit coupling, which lowers free atoms of Tl, Pb, Bi and Po, the cohesive energy is too high.", "The states at the Fermi level are averaged over about 0.1 eV.", "A label such as Mg1 counts that element's sites, in the structure's order.", "The formation energy is relative to hcp Mg, ferromagnetic fcc Ni and rhombohedral Bi."], "values": {"formation_energy_eV_per_atom": -0.143, "energy_above_hull_meV_per_atom": 53, "cohesive_energy_eV_per_atom": 2.44, "band_gap_eV": 0.0, "states_at_fermi_level_per_eV_per_atom": 0.41, "unenhanced_sommerfeld_coefficient_mJ_per_K2_per_mol_of_atoms": 0.97, "density_g_per_cm3": 4.67, "volume_Å3_per_atom": 21.62, "magnetic_order": "none", "formation_energy_with_spin_orbit_eV_per_atom": -0.129, "band_gap_with_spin_orbit_eV": 0.0, "states_at_fermi_level_with_spin_orbit_per_eV_per_atom": 0.42, "dimensions_of_bonding": 3, "is_polar": false, "nearest_neighbours_Å": {"Ni–Ni": 2.29, "Mg–Ni": 2.5, "Mg–Bi": 3.0}, "neighbours": {"Mg1": "2 Ni at 2.50 Å (73° apart), 2 Bi at 3.00 Å and 7 Mg (2 at 3.01, 1 at 3.07 and 4 at 3.15 Å)", "Mg2": "2 Ni at 2.69 Å (67° apart), 8 Mg (2 at 3.01, 4 at 3.18 and 2 at 3.53 Å) and 4 Bi (2 at 3.38 and 2 at 3.56 Å)", "Mg3": "2 Ni at 2.65 Å (51° apart), 6 Mg at 3.15 to 3.38 Å and 3 Bi (1 at 3.16 and 2 at 3.35 Å)", "Ni": "1 Ni at 2.29 Å and 8 Mg (2 at 2.50, 4 at 2.65 and 2 at 2.69 Å)", "Bi": "12 Mg at 3.00 to 3.56 Å [anticuboctahedron]"}, "lowest_mixture_of_other_formulas": [{"formula": "Mg2Ni", "space_group": "P6_222", "share_of_atoms": 0.5, "formation_energy_eV_per_atom": -0.123, "structure_is_from": "the Materials Project"}, {"formula": "Mg3Bi2", "space_group": "Ia-3", "share_of_atoms": 0.417, "formation_energy_eV_per_atom": -0.324, "structure_is_from": "the Materials Project"}, {"formula": "Mg", "share_of_atoms": 0.083}], "energy_above_that_mixture_meV_per_atom": 53}, "structure": {"cell": {"a": 5.282, "b": 7.088, "c": 13.858}, "sites": [["Mg", "4g", 0, 0.2833, 0], ["Mg", "4i", 0, 0, 0.1617], ["Mg", "8l", 0, 0.2617, 0.3784], ["Ni", "4e", 0.2828, 0, 0], ["Bi", "4j", 0.5, 0, 0.3144]], "relaxed_in": "r²SCAN", "before_relaxation": {"source": "a calculated one from the Alexandria database", "space_group": "Immm", "cell": {"a": 5.264, "b": 7.185, "c": 13.996}, "sites": [["Mg", "4g", 0, 0.2884, 0], ["Mg", "4i", 0, 0, 0.1617], ["Mg", "8l", 0, 0.2577, 0.3811], ["Ni", "4e", 0.2777, 0, 0], ["Bi", "4j", 0.5, 0, 0.3115]]}}, "notes_on_the_results": {"notes": ["Another structure of this formula, one from Alexandria in space group C2/c, lies 11 meV per atom below the crystal. That structure has a formation energy of −0.154 eV per atom and 22.3 Å³ per atom, and is listed with 12 atoms in its primitive cell. On its own mesh of k-points, that structure's gap is zero in r²SCAN.", "No lower state came from starting with parallel or opposed spins."]}, "run_times": {"relaxation_and_ground_state": ["The learned potential PET-OMat, first guess at the structure, which DFT may not use (12 atoms): 8 s on 4 vCPUs (AMD EPYC).", "Our DFT code, r²SCAN single point, 7 runs (12 atoms): from 11 s (135 k-points, light settings) to 48 s (135 k-points, spin-polarised, light settings) on 4 vCPUs (Intel Xeon), summing to 3.2 min.", "Our DFT code, r²SCAN single point, 5 runs: from 11 s to 30 s (both of those: 24 atoms, 64 k-points, spin-polarised, light settings) on 16 vCPUs, summing to 86 s.", "Our DFT code, r²SCAN relaxation, 2 runs (12 atoms, 6 steps): 9 s (147 k-points) and 32 s (360 k-points) on 16 vCPUs.", "Our DFT code, r²SCAN single point with band energies (12 atoms, 160 k-points, bands at 162 k-points): 14 s on 16 vCPUs (Intel Xeon).", "Our DFT code, r²SCAN single point with density of states (12 atoms, 96 k-points, 768-point k-mesh for the density of states): 7 s on 16 vCPUs (AMD EPYC).", "Our DFT code, r²SCAN+SOC single point with density of states (12 atoms, 96 k-points, 768-point k-mesh for the density of states): 45 s on 16 vCPUs (Intel Xeon).", "Together these used 65 vCPU-minutes."]}}